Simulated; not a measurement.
{"material": "amorphous Sc₀.₆Mg₀.₄O₁.₃ on 4H-SiC", "family": "amorphous insulators on GaN and silicon carbide", "design": {"channel": "4H-SiC", "host": "Sc", "guest": "Mg", "share": 0.4, "nitrogen": 0}, "what": "one periodic stack of amorphous Sc₀.₆Mg₀.₄O₁.₃ and 4H-SiC(0001), with two interfaces", "formula": "Mg19Sc28C120H24O73Si120", "method": "Quenched from the melt with the learned potential PET-MAD, and partly relaxed in r²SCAN with the channel's inner planes held. The barriers use this stack's line-up, HSE06 edges for the channel, and dielectric-dependent PBE0 edges for the vibrating glass. The channel is two mirrored halves, whose backs are capped with hydrogen and face each other across a gap.", "check_against_measurements": {"summary": "Barriers for holes were compared with 18 photoemission values from three groups, mostly of simple oxides on GaN. A change of insulator within one group's values was 0.63 eV off, against 1.03 eV for predicting no change, but among the metal oxides alone it was hardly better than predicting no change. Barriers for electrons failed the same check (1.6 eV off, no better than no change), and oxynitrides, the interface's own dipole and the other properties are unchecked.", "properties": {"barrier for holes": {"bar": "missed, with an error in a change of 0.63 eV, where 0.5 was allowed and predicting no change gives 1.03", "least_change_taken_as_resolved": "0.65 eV"}}, "failed": {"barrier for electrons": "an error in a change of 1.63 eV, against a bar of 0.50 and 1.60 for predicting no change"}}, "known_limit": "Against 12 measured cases on GaN and SiC, ten of this method's conduction edges were within about 0.8 eV, as often high as low. MgO's was about 3 eV too low, and that of an oxide of Al and Ti 1.5 eV too high. So a change in the barrier for electrons between insulators was no better than predicting none.", "caveats": ["By our own rule, a cell is partly crystallised if its cations' strongest Bragg peak is over half a perfect crystal's. Glassy ones have 0.15 to 0.4 of it, and some lie between.", "The hybrid's gaps of these glasses can miss those of real films by about 2 eV either way. Silica's is 9.9 eV against a measured 8.9 (Afanas'ev and Stesmans, 2000), and MgO's barriers on GaN are 2.3 eV for holes and 0.1 for electrons, against a measured 1.2 and 2.8 (Supardan and colleagues, 2019)."], "quench_ps": 13.8, "partly_crystallised": false, "strongest_bragg_peak_of_the_cations": 0.31, "barriers_ev": {"electrons": 0.457, "holes": 2.458}, "r2scan_gap_at_one_k_point_ev": 2.405, "largest_force_left_ev_angstrom": 0.133, "structure_from_learned_potential": {"lattice_angstrom": [[9.228, 5.328, 0.0], [-9.228, 5.328, 0.0], [0.0, 0.0, 45.796]], "sites_fractional": [["Si", 0.9978, 0.5016, 0.5991], ["Si", 0.1629, 0.8342, 0.5989], ["Si", 0.9981, 0.002, 0.5983], ["Si", 0.1653, 0.3351, 0.5982], ["Si", 0.3315, 0.6684, 0.5983], ["Si", 0.3312, 0.1675, 0.5981], ["Si", 0.4988, 0.5025, 0.598], ["Si", 0.6654, 0.8357, 0.5986], ["Si", 0.4982, 1.0, 0.599], ["Si", 0.6654, 0.3336, 0.5989], ["Si", 0.8317, 0.6676, 0.5985], ["Si", 0.8313, 0.1687, 0.5992], ["C", 0.1642, 0.6677, 0.5853], ["C", 0.3308, 0.0003, 0.5851], ["C", 0.1658, 0.1687, 0.5846], ["C", 0.332, 0.5013, 0.5847], ["C", 0.4979, 0.8339, 0.5847], ["C", 0.4991, 0.3345, 0.5851], ["C", 0.6658, 0.668, 0.5848], ["C", 0.8322, 0.0026, 0.585], ["C", 0.6652, 0.1677, 0.585], ["C", 0.8317, 0.5003, 0.5851], ["C", 0.9973, 0.8344, 0.5847], ["C", 0.9989, 0.3356, 0.5852], ["Si", 0.1661, 0.6668, 0.5437], ["Si", 0.3328, 0.9999, 0.5437], ["Si", 0.1665, 0.167, 0.5434], ["Si", 0.3331, 0.5002, 0.5434], ["Si", 0.4996, 0.8335, 0.5436], ["Si", 0.5, 0.3334, 0.5436], ["Si", 0.6666, 0.6669, 0.5435], ["Si", 0.833, 0.0005, 0.5437], ["Si", 0.6665, 0.1668, 0.5437], ["Si", 0.8331, 0.4998, 0.5436], ["Si", 0.9994, 0.8335, 0.5435], ["Si", 0.9997, 0.3338, 0.5437], ["C", 0.1667, 0.5, 0.5298], ["C", 0.3333, 0.8333, 0.5298], ["C", 0.1667, 1.0, 0.5298], ["C", 0.3333, 0.3333, 0.5298], ["C", 0.5, 0.6667, 0.5298], ["C", 0.5, 0.1667, 0.5298], ["C", 0.6667, 0.5, 0.5298], ["C", 0.8333, 0.8333, 0.5298], ["C", 0.6667, 1.0, 0.5298], ["C", 0.8333, 0.3333, 0.5298], ["C", 0.0, 0.6667, 0.5298], ["C", 0.0, 0.1667, 0.5298], ["Si", 0.1667, 0.5, 0.4884], ["Si", 0.3333, 0.8333, 0.4884], ["Si", 0.1667, 1.0, 0.4884], ["Si", 0.3333, 0.3333, 0.4884], ["Si", 0.5, 0.6667, 0.4884], ["Si", 0.5, 0.1667, 0.4884], ["Si", 0.6667, 0.5, 0.4884], ["Si", 0.8333, 0.8333, 0.4884], ["Si", 0.6667, 1.0, 0.4884], ["Si", 0.8333, 0.3333, 0.4884], ["Si", 0.0, 0.6667, 0.4884], ["Si", 0.0, 0.1667, 0.4884], ["C", 0.1667, 0.6667, 0.4747], ["C", 0.3333, 0.0, 0.4747], ["C", 0.1667, 0.1667, 0.4747], ["C", 0.3333, 0.5, 0.4747], ["C", 0.5, 0.8333, 0.4747], ["C", 0.5, 0.3333, 0.4747], ["C", 0.6667, 0.6667, 0.4747], ["C", 0.8333, 0.0, 0.4747], ["C", 0.6667, 0.1667, 0.4747], ["C", 0.8333, 0.5, 0.4747], ["C", 0.0, 0.8333, 0.4747], ["C", 0.0, 0.3333, 0.4747], ["Si", 0.1667, 0.6667, 0.4334], ["Si", 0.3333, 0.0, 0.4334], ["Si", 0.1667, 0.1667, 0.4334], ["Si", 0.3333, 0.5, 0.4334], ["Si", 0.5, 0.8333, 0.4334], ["Si", 0.5, 0.3333, 0.4334], ["Si", 0.6667, 0.6667, 0.4334], ["Si", 0.8333, 0.0, 0.4334], ["Si", 0.6667, 0.1667, 0.4334], ["Si", 0.8333, 0.5, 0.4334], ["Si", 0.0, 0.8333, 0.4334], ["Si", 0.0, 0.3333, 0.4334], ["C", 1.0, 0.5, 0.4198], ["C", 0.1667, 0.8333, 0.4198], ["C", 0.0, 0.0, 0.4198], ["C", 0.1667, 0.3333, 0.4198], ["C", 0.3333, 0.6667, 0.4198], ["C", 0.3333, 0.1667, 0.4198], ["C", 0.5, 0.5, 0.4198], ["C", 0.6667, 0.8333, 0.4198], ["C", 0.5, 1.0, 0.4198], ["C", 0.6667, 0.3333, 0.4198], ["C", 0.8333, 0.6667, 0.4198], ["C", 0.8333, 0.1667, 0.4198], ["Si", 1.0, 0.5, 0.3785], ["Si", 0.1667, 0.8333, 0.3785], ["Si", 0.0, 0.0, 0.3785], ["Si", 0.1667, 0.3333, 0.3785], ["Si", 0.3333, 0.6667, 0.3785], ["Si", 0.3333, 0.1667, 0.3785], ["Si", 0.5, 0.5, 0.3785], ["Si", 0.6667, 0.8333, 0.3785], ["Si", 0.5, 1.0, 0.3785], ["Si", 0.6667, 0.3333, 0.3785], ["Si", 0.8333, 0.6667, 0.3785], ["Si", 0.8333, 0.1667, 0.3785], ["C", 0.1667, 0.6667, 0.3647], ["C", 0.3333, 0.0, 0.3647], ["C", 0.1667, 0.1667, 0.3647], ["C", 0.3333, 0.5, 0.3647], ["C", 0.5, 0.8333, 0.3647], ["C", 0.5, 0.3333, 0.3647], ["C", 0.6667, 0.6667, 0.3647], ["C", 0.8333, 0.0, 0.3647], ["C", 0.6667, 0.1667, 0.3647], ["C", 0.8333, 0.5, 0.3647], ["C", 0.0, 0.8333, 0.3647], ["C", 0.0, 0.3333, 0.3647], ["H", 0.1667, 0.6667, 0.3413], ["H", 0.3333, 0.0, 0.3413], ["H", 0.1667, 0.1667, 0.3413], ["H", 0.3333, 0.5, 0.3413], ["H", 0.5, 0.8333, 0.3413], ["H", 0.5, 0.3333, 0.3413], ["H", 0.6667, 0.6667, 0.3413], ["H", 0.8333, 0.0, 0.3413], ["H", 0.6667, 0.1667, 0.3413], ["H", 0.8333, 0.5, 0.3413], ["H", 0.0, 0.8333, 0.3413], ["H", 0.0, 0.3333, 0.3413], ["Si", 0.0051, 0.5007, 0.9984], ["Si", 0.1721, 0.8369, 0.9986], ["Si", 0.002, 0.9993, 0.0012], ["Si", 0.173, 0.3348, 0.0001], ["Si", 0.3366, 0.6673, 0.9987], ["Si", 0.3384, 0.1703, 0.0], ["Si", 0.5055, 0.5011, 0.9993], ["Si", 0.6691, 0.8307, 0.0005], ["Si", 0.5052, 0.9986, 0.9991], ["Si", 0.6708, 0.3329, 0.9989], ["Si", 0.8336, 0.6658, 0.0006], ["Si", 0.8392, 0.1645, 0.0004], ["C", 0.1694, 0.6684, 0.0124], ["C", 0.3384, 0.0016, 0.013], ["C", 0.1697, 0.1674, 0.0138], ["C", 0.3379, 0.5011, 0.0131], ["C", 0.5024, 0.8325, 0.0135], ["C", 0.5054, 0.3351, 0.0136], ["C", 0.6683, 0.6657, 0.0145], ["C", 0.8353, 0.9984, 0.0144], ["C", 0.6715, 0.1666, 0.0129], ["C", 0.8372, 0.4992, 0.0128], ["C", 0.0037, 0.8329, 0.0136], ["C", 0.0045, 0.3341, 0.0133], ["Si", 0.1669, 0.667, 0.0543], ["Si", 0.3342, 0.0, 0.0545], ["Si", 0.1673, 0.167, 0.055], ["Si", 0.3343, 0.5004, 0.0546], ["Si", 0.5, 0.833, 0.0547], ["Si", 0.5012, 0.3338, 0.0548], ["Si", 0.6665, 0.6663, 0.0552], ["Si", 0.8334, 0.9997, 0.0553], ["Si", 0.6673, 0.1667, 0.0546], ["Si", 0.8341, 0.4996, 0.0545], ["Si", 0.0009, 0.8331, 0.0549], ["Si", 0.0008, 0.3337, 0.0548], ["C", 0.1667, 0.5, 0.0686], ["C", 0.3333, 0.8333, 0.0686], ["C", 0.1667, 1.0, 0.0686], ["C", 0.3333, 0.3333, 0.0686], ["C", 0.5, 0.6667, 0.0686], ["C", 0.5, 0.1667, 0.0686], ["C", 0.6667, 0.5, 0.0686], ["C", 0.8333, 0.8333, 0.0686], ["C", 0.6667, 1.0, 0.0686], ["C", 0.8333, 0.3333, 0.0686], ["C", 0.0, 0.6667, 0.0686], ["C", 0.0, 0.1667, 0.0686], ["Si", 0.1667, 0.5, 0.11], ["Si", 0.3333, 0.8333, 0.11], ["Si", 0.1667, 1.0, 0.11], ["Si", 0.3333, 0.3333, 0.11], ["Si", 0.5, 0.6667, 0.11], ["Si", 0.5, 0.1667, 0.11], ["Si", 0.6667, 0.5, 0.11], ["Si", 0.8333, 0.8333, 0.11], ["Si", 0.6667, 1.0, 0.11], ["Si", 0.8333, 0.3333, 0.11], ["Si", 0.0, 0.6667, 0.11], ["Si", 0.0, 0.1667, 0.11], ["C", 0.1667, 0.6667, 0.1237], ["C", 0.3333, 0.0, 0.1237], ["C", 0.1667, 0.1667, 0.1237], ["C", 0.3333, 0.5, 0.1237], ["C", 0.5, 0.8333, 0.1237], ["C", 0.5, 0.3333, 0.1237], ["C", 0.6667, 0.6667, 0.1237], ["C", 0.8333, 0.0, 0.1237], ["C", 0.6667, 0.1667, 0.1237], ["C", 0.8333, 0.5, 0.1237], ["C", 0.0, 0.8333, 0.1237], ["C", 0.0, 0.3333, 0.1237], ["Si", 0.1667, 0.6667, 0.165], ["Si", 0.3333, 0.0, 0.165], ["Si", 0.1667, 0.1667, 0.165], ["Si", 0.3333, 0.5, 0.165], ["Si", 0.5, 0.8333, 0.165], ["Si", 0.5, 0.3333, 0.165], ["Si", 0.6667, 0.6667, 0.165], ["Si", 0.8333, 0.0, 0.165], ["Si", 0.6667, 0.1667, 0.165], ["Si", 0.8333, 0.5, 0.165], ["Si", 0.0, 0.8333, 0.165], ["Si", 0.0, 0.3333, 0.165], ["C", 1.0, 0.5, 0.1786], ["C", 0.1667, 0.8333, 0.1786], ["C", 0.0, 0.0, 0.1786], ["C", 0.1667, 0.3333, 0.1786], ["C", 0.3333, 0.6667, 0.1786], ["C", 0.3333, 0.1667, 0.1786], ["C", 0.5, 0.5, 0.1786], ["C", 0.6667, 0.8333, 0.1786], ["C", 0.5, 1.0, 0.1786], ["C", 0.6667, 0.3333, 0.1786], ["C", 0.8333, 0.6667, 0.1786], ["C", 0.8333, 0.1667, 0.1786], ["Si", 1.0, 0.5, 0.2199], ["Si", 0.1667, 0.8333, 0.2199], ["Si", 0.0, 0.0, 0.2199], ["Si", 0.1667, 0.3333, 0.2199], ["Si", 0.3333, 0.6667, 0.2199], ["Si", 0.3333, 0.1667, 0.2199], ["Si", 0.5, 0.5, 0.2199], ["Si", 0.6667, 0.8333, 0.2199], ["Si", 0.5, 1.0, 0.2199], ["Si", 0.6667, 0.3333, 0.2199], ["Si", 0.8333, 0.6667, 0.2199], ["Si", 0.8333, 0.1667, 0.2199], ["C", 0.1667, 0.6667, 0.2337], ["C", 0.3333, 0.0, 0.2337], ["C", 0.1667, 0.1667, 0.2337], ["C", 0.3333, 0.5, 0.2337], ["C", 0.5, 0.8333, 0.2337], ["C", 0.5, 0.3333, 0.2337], ["C", 0.6667, 0.6667, 0.2337], ["C", 0.8333, 0.0, 0.2337], ["C", 0.6667, 0.1667, 0.2337], ["C", 0.8333, 0.5, 0.2337], ["C", 0.0, 0.8333, 0.2337], ["C", 0.0, 0.3333, 0.2337], ["H", 0.1667, 0.6667, 0.2571], ["H", 0.3333, 0.0, 0.2571], ["H", 0.1667, 0.1667, 0.2571], ["H", 0.3333, 0.5, 0.2571], ["H", 0.5, 0.8333, 0.2571], ["H", 0.5, 0.3333, 0.2571], ["H", 0.6667, 0.6667, 0.2571], ["H", 0.8333, 0.0, 0.2571], ["H", 0.6667, 0.1667, 0.2571], ["H", 0.8333, 0.5, 0.2571], ["H", 0.0, 0.8333, 0.2571], ["H", 0.0, 0.3333, 0.2571], ["O", 0.6333, 0.9314, 0.8156], ["Mg", 0.2926, 0.8217, 0.7033], ["O", 0.8234, 0.5068, 0.6866], ["Mg", 0.6439, 0.0133, 0.704], ["O", 0.3132, 0.0056, 0.6859], ["O", 0.0999, 0.945, 0.8031], ["Sc", 0.0724, 0.8113, 0.8397], ["O", 0.6681, 0.7739, 0.7402], ["O", 0.6339, 0.063, 0.7462], ["O", 0.9851, 0.3205, 0.8434], ["O", 0.3263, 0.6608, 0.6343], ["O", 0.019, 0.3244, 0.9158], ["O", 0.8606, 0.0129, 0.8526], ["O", 0.7255, 0.1332, 0.9129], ["Sc", 0.4811, 0.9942, 0.8378], ["O", 0.5567, 0.4831, 0.7446], ["O", 0.2302, 0.8804, 0.7419], ["Sc", 0.2069, 0.0424, 0.7192], ["O", 0.6596, 0.8334, 0.6337], ["Mg", 0.1847, 0.3254, 0.8334], ["O", 0.0239, 0.6361, 0.8669], ["O", 0.8197, 0.0041, 0.6931], ["O", 0.5969, 0.4973, 0.9056], ["O", 0.2654, 0.982, 0.8541], ["O", 0.4181, 0.7927, 0.8519], ["Sc", 0.4324, 0.7049, 0.8116], ["Mg", 0.8078, 0.1345, 0.8278], ["O", 0.8342, 0.8707, 0.786], ["O", 0.0827, 0.6801, 0.809], ["Sc", 0.8199, 0.829, 0.7053], ["O", 0.838, 0.1794, 0.6349], ["O", 0.6701, 0.8273, 0.9649], ["Mg", 0.157, 0.9988, 0.6576], ["Sc", 0.8293, 0.5855, 0.8856], ["O", 0.0826, 0.1122, 0.7417], ["O", 0.147, 0.8324, 0.6346], ["Sc", 0.4723, 0.5962, 0.7215], ["O", 0.8582, 0.758, 0.8545], ["O", 0.8665, 0.1366, 0.7854], ["Mg", 0.2548, 0.1082, 0.8853], ["O", 0.338, 0.5529, 0.9028], ["O", 0.3289, 0.1687, 0.6345], ["O", 0.3366, 0.5126, 0.6827], ["O", 0.7517, 0.3804, 0.7467], ["Sc", 0.1074, 0.3072, 0.7216], ["O", 0.5181, 0.5028, 0.9635], ["Sc", 0.0878, 0.5385, 0.8371], ["Mg", 0.358, 0.3284, 0.7635], ["Mg", 0.6093, 0.2022, 0.8921], ["O", 0.0052, 0.3255, 0.6824], ["O", 0.9965, 0.5056, 0.6357], ["Mg", 0.8775, 0.258, 0.8815], ["O", 0.4973, 0.339, 0.6826], ["O", 0.1226, 0.6402, 0.6907], ["O", 0.9999, 0.9993, 0.9654], ["O", 0.1763, 0.3347, 0.9635], ["O", 0.5911, 0.6532, 0.8053], ["O", 0.0631, 0.0505, 0.9066], ["Mg", 0.9991, 0.8337, 0.9461], ["Sc", 0.199, 0.5035, 0.9365], ["Sc", 0.4267, 0.9966, 0.7637], ["O", 0.8467, 0.1565, 0.9641], ["Sc", 0.7172, 0.6531, 0.7675], ["Sc", 0.4889, 0.1435, 0.6612], ["O", 0.0062, 0.0123, 0.6338], ["Sc", 0.1608, 0.5095, 0.6628], ["Sc", 0.8676, 0.9079, 0.8875], ["O", 0.2934, 0.4381, 0.7398], ["O", 0.3282, 0.6583, 0.9633], ["Sc", 0.0257, 0.0737, 0.7832], ["O", 0.1667, 0.3377, 0.6345], ["O", 0.3955, 0.1763, 0.7425], ["Sc", 0.7582, 0.8317, 0.8261], ["Mg", 0.8182, 0.2481, 0.7581], ["O", 0.3475, 0.1803, 0.9647], ["Sc", 0.5833, 0.3148, 0.7219], ["Mg", 0.5108, 0.336, 0.9406], ["Sc", 0.9315, 0.5276, 0.7265], ["O", 0.6616, 0.8273, 0.9069], ["O", 0.4978, 0.5033, 0.6343], ["Mg", 0.6628, 0.9773, 0.941], ["O", 0.4739, 0.8134, 0.6969], ["O", 0.674, 0.3307, 0.9627], ["Mg", 0.4115, 0.4348, 0.8859], ["O", 0.6409, 0.6625, 0.6863], ["O", 0.2588, 0.5267, 0.8242], ["Sc", 0.9638, 0.1354, 0.6624], ["O", 0.1773, 0.8554, 0.9624], ["O", 0.2981, 0.274, 0.86], ["O", 0.4261, 0.158, 0.9106], ["O", 0.0084, 0.854, 0.6889], ["Sc", 0.3262, 0.3354, 0.6621], ["O", 0.0087, 0.4892, 0.9623], ["O", 0.4968, 0.0047, 0.6341], ["Sc", 0.0305, 0.1652, 0.9388], ["Mg", 0.2841, 0.1157, 0.8204], ["Sc", 0.6697, 0.6694, 0.9366], ["Mg", 0.822, 0.3252, 0.6628], ["Sc", 0.6723, 0.9267, 0.7716], ["O", 0.6644, 0.3346, 0.6353], ["Sc", 0.6641, 0.5129, 0.6614], ["O", 0.7973, 0.3921, 0.8986], ["O", 0.4412, 0.8156, 0.7746], ["O", 0.8299, 0.6569, 0.6345], ["Sc", 0.5045, 0.717, 0.661], ["Sc", 0.8369, 0.3236, 0.9381], ["O", 0.9998, 0.3904, 0.7401], ["Mg", 0.0815, 0.7914, 0.7747], ["O", 0.9065, 0.6835, 0.7497], ["O", 0.4308, 0.0738, 0.8025], ["O", 0.2245, 0.2394, 0.7981], ["O", 0.5084, 0.9944, 0.9631], ["Mg", 0.4691, 0.7445, 0.8886], ["O", 0.6482, 0.1909, 0.69], ["O", 0.163, 0.1711, 0.6849], ["O", 0.6605, 0.1542, 0.8541], ["Mg", 0.3582, 0.0233, 0.9456], ["O", 0.8287, 0.6734, 0.9652], ["O", 0.8715, 0.7459, 0.9126], ["Sc", 0.9974, 0.6864, 0.6636]]}, "structure_after_r2scan": {"lattice_angstrom": [[9.228, 5.328, 0.0], [-9.228, 5.328, 0.0], [0.0, 0.0, 45.796]], "sites_fractional": [["Si", 0.996, 0.4997, 0.5988], ["Si", 0.1615, 0.8324, 0.5987], ["Si", 0.9963, 0.0001, 0.5982], ["Si", 0.1633, 0.3329, 0.5981], ["Si", 0.3297, 0.6664, 0.5983], ["Si", 0.3295, 0.1655, 0.5979], ["Si", 0.4968, 0.5007, 0.598], ["Si", 0.6639, 0.8339, 0.5988], ["Si", 0.4967, 0.9981, 0.599], ["Si", 0.6634, 0.3314, 0.5988], ["Si", 0.8296, 0.6656, 0.5983], ["Si", 0.8295, 0.1663, 0.5991], ["C", 0.163, 0.6663, 0.5853], ["C", 0.3296, 0.9987, 0.5851], ["C", 0.1642, 0.1668, 0.5846], ["C", 0.3304, 0.4998, 0.5847], ["C", 0.4967, 0.8324, 0.5849], ["C", 0.4974, 0.333, 0.5852], ["C", 0.6642, 0.6665, 0.5849], ["C", 0.8305, 0.0006, 0.5851], ["C", 0.6638, 0.166, 0.5851], ["C", 0.83, 0.4986, 0.585], ["C", 0.9959, 0.8328, 0.5848], ["C", 0.997, 0.3336, 0.5852], ["Si", 0.166, 0.6666, 0.5437], ["Si", 0.3325, 0.9995, 0.5437], ["Si", 0.1663, 0.1667, 0.5434], ["Si", 0.3329, 0.4999, 0.5435], ["Si", 0.4993, 0.8332, 0.5437], ["Si", 0.4997, 0.3331, 0.5436], ["Si", 0.6663, 0.6667, 0.5436], ["Si", 0.8326, 0.0001, 0.5437], ["Si", 0.6663, 0.1665, 0.5438], ["Si", 0.8327, 0.4994, 0.5436], ["Si", 0.9991, 0.8331, 0.5436], ["Si", 0.9994, 0.3334, 0.5437], ["C", 0.1667, 0.5, 0.5298], ["C", 0.3333, 0.8333, 0.5298], ["C", 0.1667, 1.0, 0.5298], ["C", 0.3333, 0.3333, 0.5298], ["C", 0.5, 0.6667, 0.5298], ["C", 0.5, 0.1667, 0.5298], ["C", 0.6667, 0.5, 0.5298], ["C", 0.8333, 0.8333, 0.5298], ["C", 0.6667, 1.0, 0.5298], ["C", 0.8333, 0.3333, 0.5298], ["C", 0.0, 0.6667, 0.5298], ["C", 0.0, 0.1667, 0.5298], ["Si", 0.1667, 0.5, 0.4884], ["Si", 0.3333, 0.8333, 0.4884], ["Si", 0.1667, 1.0, 0.4884], ["Si", 0.3333, 0.3333, 0.4884], ["Si", 0.5, 0.6667, 0.4884], ["Si", 0.5, 0.1667, 0.4884], ["Si", 0.6667, 0.5, 0.4884], ["Si", 0.8333, 0.8333, 0.4884], ["Si", 0.6667, 1.0, 0.4884], ["Si", 0.8333, 0.3333, 0.4884], ["Si", 0.0, 0.6667, 0.4884], ["Si", 0.0, 0.1667, 0.4884], ["C", 0.1667, 0.6667, 0.4747], ["C", 0.3333, 0.0, 0.4747], ["C", 0.1667, 0.1667, 0.4747], ["C", 0.3333, 0.5, 0.4747], ["C", 0.5, 0.8333, 0.4747], ["C", 0.5, 0.3333, 0.4747], ["C", 0.6667, 0.6667, 0.4747], ["C", 0.8333, 0.0, 0.4747], ["C", 0.6667, 0.1667, 0.4747], ["C", 0.8333, 0.5, 0.4747], ["C", 0.0, 0.8333, 0.4747], ["C", 0.0, 0.3333, 0.4747], ["Si", 0.1667, 0.6667, 0.4334], ["Si", 0.3333, 0.0, 0.4334], ["Si", 0.1667, 0.1667, 0.4334], ["Si", 0.3333, 0.5, 0.4334], ["Si", 0.5, 0.8333, 0.4334], ["Si", 0.5, 0.3333, 0.4334], ["Si", 0.6667, 0.6667, 0.4334], ["Si", 0.8333, 0.0, 0.4334], ["Si", 0.6667, 0.1667, 0.4334], ["Si", 0.8333, 0.5, 0.4334], ["Si", 0.0, 0.8333, 0.4334], ["Si", 0.0, 0.3333, 0.4334], ["C", 1.0, 0.5, 0.4198], ["C", 0.1667, 0.8333, 0.4198], ["C", 0.0, 0.0, 0.4198], ["C", 0.1667, 0.3333, 0.4198], ["C", 0.3333, 0.6667, 0.4198], ["C", 0.3333, 0.1667, 0.4198], ["C", 0.5, 0.5, 0.4198], ["C", 0.6667, 0.8333, 0.4198], ["C", 0.5, 1.0, 0.4198], ["C", 0.6667, 0.3333, 0.4198], ["C", 0.8333, 0.6667, 0.4198], ["C", 0.8333, 0.1667, 0.4198], ["Si", 1.0, 0.5, 0.3785], ["Si", 0.1667, 0.8333, 0.3785], ["Si", 0.0, 0.0, 0.3785], ["Si", 0.1667, 0.3333, 0.3785], ["Si", 0.3333, 0.6667, 0.3785], ["Si", 0.3333, 0.1667, 0.3785], ["Si", 0.5, 0.5, 0.3785], ["Si", 0.6667, 0.8333, 0.3785], ["Si", 0.5, 1.0, 0.3785], ["Si", 0.6667, 0.3333, 0.3785], ["Si", 0.8333, 0.6667, 0.3785], ["Si", 0.8333, 0.1667, 0.3785], ["C", 0.1667, 0.6667, 0.3647], ["C", 0.3333, 0.0, 0.3647], ["C", 0.1667, 0.1667, 0.3647], ["C", 0.3333, 0.5, 0.3647], ["C", 0.5, 0.8333, 0.3647], ["C", 0.5, 0.3333, 0.3647], ["C", 0.6667, 0.6667, 0.3647], ["C", 0.8333, 0.0, 0.3647], ["C", 0.6667, 0.1667, 0.3647], ["C", 0.8333, 0.5, 0.3647], ["C", 0.0, 0.8333, 0.3647], ["C", 0.0, 0.3333, 0.3647], ["H", 0.1667, 0.6667, 0.3413], ["H", 0.3333, 0.0, 0.3413], ["H", 0.1667, 0.1667, 0.3413], ["H", 0.3333, 0.5, 0.3413], ["H", 0.5, 0.8333, 0.3413], ["H", 0.5, 0.3333, 0.3413], ["H", 0.6667, 0.6667, 0.3413], ["H", 0.8333, 0.0, 0.3413], ["H", 0.6667, 0.1667, 0.3413], ["H", 0.8333, 0.5, 0.3413], ["H", 0.0, 0.8333, 0.3413], ["H", 0.0, 0.3333, 0.3413], ["Si", 0.0041, 0.5004, 0.9987], ["Si", 0.1706, 0.8361, 0.9987], ["Si", 0.0012, 0.9993, 0.0012], ["Si", 0.1717, 0.334, 0.0004], ["Si", 0.3356, 0.6672, 0.9989], ["Si", 0.3374, 0.1701, 0.0002], ["Si", 0.5044, 0.5007, 0.9995], ["Si", 0.6683, 0.8307, 0.0005], ["Si", 0.5042, 0.9985, 0.9992], ["Si", 0.6696, 0.3325, 0.9993], ["Si", 0.8326, 0.6656, 0.0006], ["Si", 0.838, 0.1644, 0.0007], ["C", 0.1686, 0.6682, 0.0125], ["C", 0.3373, 0.0012, 0.0129], ["C", 0.169, 0.1669, 0.0138], ["C", 0.337, 0.5007, 0.0131], ["C", 0.5018, 0.8324, 0.0134], ["C", 0.5044, 0.3347, 0.0136], ["C", 0.6676, 0.6657, 0.0144], ["C", 0.8345, 0.9982, 0.0143], ["C", 0.6705, 0.1663, 0.013], ["C", 0.8363, 0.4993, 0.0128], ["C", 0.0026, 0.8326, 0.0135], ["C", 0.0037, 0.3338, 0.0133], ["Si", 0.1667, 0.667, 0.0543], ["Si", 0.334, 0.9999, 0.0545], ["Si", 0.1671, 0.1668, 0.055], ["Si", 0.3341, 0.5002, 0.0546], ["Si", 0.4999, 0.8329, 0.0547], ["Si", 0.501, 0.3338, 0.0548], ["Si", 0.6663, 0.6662, 0.0552], ["Si", 0.8332, 0.9995, 0.0553], ["Si", 0.6671, 0.1665, 0.0546], ["Si", 0.8339, 0.4997, 0.0545], ["Si", 0.0006, 0.833, 0.0548], ["Si", 0.0006, 0.3336, 0.0548], ["C", 0.1667, 0.5, 0.0686], ["C", 0.3333, 0.8333, 0.0686], ["C", 0.1667, 1.0, 0.0686], ["C", 0.3333, 0.3333, 0.0686], ["C", 0.5, 0.6667, 0.0686], ["C", 0.5, 0.1667, 0.0686], ["C", 0.6667, 0.5, 0.0686], ["C", 0.8333, 0.8333, 0.0686], ["C", 0.6667, 1.0, 0.0686], ["C", 0.8333, 0.3333, 0.0686], ["C", 0.0, 0.6667, 0.0686], ["C", 0.0, 0.1667, 0.0686], ["Si", 0.1667, 0.5, 0.11], ["Si", 0.3333, 0.8333, 0.11], ["Si", 0.1667, 1.0, 0.11], ["Si", 0.3333, 0.3333, 0.11], ["Si", 0.5, 0.6667, 0.11], ["Si", 0.5, 0.1667, 0.11], ["Si", 0.6667, 0.5, 0.11], ["Si", 0.8333, 0.8333, 0.11], ["Si", 0.6667, 1.0, 0.11], ["Si", 0.8333, 0.3333, 0.11], ["Si", 0.0, 0.6667, 0.11], ["Si", 0.0, 0.1667, 0.11], ["C", 0.1667, 0.6667, 0.1237], ["C", 0.3333, 0.0, 0.1237], ["C", 0.1667, 0.1667, 0.1237], ["C", 0.3333, 0.5, 0.1237], ["C", 0.5, 0.8333, 0.1237], ["C", 0.5, 0.3333, 0.1237], ["C", 0.6667, 0.6667, 0.1237], ["C", 0.8333, 0.0, 0.1237], ["C", 0.6667, 0.1667, 0.1237], ["C", 0.8333, 0.5, 0.1237], ["C", 0.0, 0.8333, 0.1237], ["C", 0.0, 0.3333, 0.1237], ["Si", 0.1667, 0.6667, 0.165], ["Si", 0.3333, 0.0, 0.165], ["Si", 0.1667, 0.1667, 0.165], ["Si", 0.3333, 0.5, 0.165], ["Si", 0.5, 0.8333, 0.165], ["Si", 0.5, 0.3333, 0.165], ["Si", 0.6667, 0.6667, 0.165], ["Si", 0.8333, 0.0, 0.165], ["Si", 0.6667, 0.1667, 0.165], ["Si", 0.8333, 0.5, 0.165], ["Si", 0.0, 0.8333, 0.165], ["Si", 0.0, 0.3333, 0.165], ["C", 1.0, 0.5, 0.1786], ["C", 0.1667, 0.8333, 0.1786], ["C", 0.0, 0.0, 0.1786], ["C", 0.1667, 0.3333, 0.1786], ["C", 0.3333, 0.6667, 0.1786], ["C", 0.3333, 0.1667, 0.1786], ["C", 0.5, 0.5, 0.1786], ["C", 0.6667, 0.8333, 0.1786], ["C", 0.5, 1.0, 0.1786], ["C", 0.6667, 0.3333, 0.1786], ["C", 0.8333, 0.6667, 0.1786], ["C", 0.8333, 0.1667, 0.1786], ["Si", 1.0, 0.5, 0.2199], ["Si", 0.1667, 0.8333, 0.2199], ["Si", 0.0, 0.0, 0.2199], ["Si", 0.1667, 0.3333, 0.2199], ["Si", 0.3333, 0.6667, 0.2199], ["Si", 0.3333, 0.1667, 0.2199], ["Si", 0.5, 0.5, 0.2199], ["Si", 0.6667, 0.8333, 0.2199], ["Si", 0.5, 1.0, 0.2199], ["Si", 0.6667, 0.3333, 0.2199], ["Si", 0.8333, 0.6667, 0.2199], ["Si", 0.8333, 0.1667, 0.2199], ["C", 0.1667, 0.6667, 0.2337], ["C", 0.3333, 0.0, 0.2337], ["C", 0.1667, 0.1667, 0.2337], ["C", 0.3333, 0.5, 0.2337], ["C", 0.5, 0.8333, 0.2337], ["C", 0.5, 0.3333, 0.2337], ["C", 0.6667, 0.6667, 0.2337], ["C", 0.8333, 0.0, 0.2337], ["C", 0.6667, 0.1667, 0.2337], ["C", 0.8333, 0.5, 0.2337], ["C", 0.0, 0.8333, 0.2337], ["C", 0.0, 0.3333, 0.2337], ["H", 0.1667, 0.6667, 0.2571], ["H", 0.3333, 0.0, 0.2571], ["H", 0.1667, 0.1667, 0.2571], ["H", 0.3333, 0.5, 0.2571], ["H", 0.5, 0.8333, 0.2571], ["H", 0.5, 0.3333, 0.2571], ["H", 0.6667, 0.6667, 0.2571], ["H", 0.8333, 0.0, 0.2571], ["H", 0.6667, 0.1667, 0.2571], ["H", 0.8333, 0.5, 0.2571], ["H", 0.0, 0.8333, 0.2571], ["H", 0.0, 0.3333, 0.2571], ["O", 0.6219, 0.9182, 0.8163], ["Mg", 0.2853, 0.8156, 0.7022], ["O", 0.8185, 0.5017, 0.686], ["Mg", 0.6378, 0.0057, 0.7041], ["O", 0.3087, 0.0024, 0.6859], ["O", 0.0849, 0.9368, 0.8025], ["Sc", 0.0571, 0.8001, 0.8385], ["O", 0.6475, 0.7622, 0.7409], ["O", 0.6195, 0.0565, 0.7463], ["O", 0.9709, 0.3109, 0.8432], ["O", 0.3235, 0.6573, 0.6344], ["O", 0.0196, 0.3278, 0.9164], ["O", 0.8621, 0.0047, 0.85], ["O", 0.7297, 0.1314, 0.9125], ["Sc", 0.4658, 0.984, 0.8378], ["O", 0.5385, 0.4709, 0.7441], ["O", 0.2152, 0.8708, 0.7415], ["Sc", 0.1946, 0.034, 0.7185], ["O", 0.6584, 0.8309, 0.6341], ["Mg", 0.1765, 0.3209, 0.8343], ["O", 0.0109, 0.6235, 0.8647], ["O", 0.8162, 0.9939, 0.6955], ["O", 0.5959, 0.4949, 0.9054], ["O", 0.2505, 0.9724, 0.8536], ["O", 0.4069, 0.7842, 0.8523], ["Sc", 0.4213, 0.6963, 0.8118], ["Mg", 0.7942, 0.1232, 0.8285], ["O", 0.8217, 0.8623, 0.7849], ["O", 0.0543, 0.6666, 0.8064], ["Sc", 0.8143, 0.813, 0.7074], ["O", 0.8336, 0.1734, 0.6351], ["O", 0.6694, 0.8273, 0.9647], ["Mg", 0.1533, 0.9951, 0.6571], ["Sc", 0.819, 0.5805, 0.8856], ["O", 0.0823, 0.114, 0.7429], ["O", 0.1453, 0.8292, 0.6345], ["Sc", 0.4594, 0.5882, 0.7208], ["O", 0.8442, 0.7452, 0.8541], ["O", 0.85, 0.1293, 0.7854], ["Mg", 0.2476, 0.1025, 0.8851], ["O", 0.3379, 0.5496, 0.9039], ["O", 0.3259, 0.1654, 0.6345], ["O", 0.3306, 0.5058, 0.6825], ["O", 0.7421, 0.3822, 0.7471], ["Sc", 0.0954, 0.3005, 0.7214], ["O", 0.5172, 0.5019, 0.9635], ["Sc", 0.0654, 0.5251, 0.8338], ["Mg", 0.3351, 0.3139, 0.7625], ["Mg", 0.607, 0.1958, 0.8924], ["O", 0.9982, 0.3177, 0.6819], ["O", 0.9934, 0.5024, 0.6354], ["Mg", 0.8828, 0.2668, 0.8825], ["O", 0.4917, 0.3337, 0.6826], ["O", 0.1152, 0.6333, 0.6904], ["O", 0.999, 1.0, 0.9653], ["O", 0.1735, 0.3327, 0.9637], ["O", 0.5781, 0.6414, 0.8051], ["O", 0.054, 0.0489, 0.906], ["Mg", 0.9965, 0.8338, 0.9459], ["Sc", 0.197, 0.503, 0.9375], ["Sc", 0.4109, 0.9879, 0.7632], ["O", 0.8448, 0.1573, 0.9642], ["Sc", 0.6961, 0.6399, 0.767], ["Sc", 0.4853, 0.1395, 0.6609], ["O", 0.0026, 0.0087, 0.6339], ["Sc", 0.1549, 0.5026, 0.6621], ["Sc", 0.8611, 0.9036, 0.8867], ["O", 0.279, 0.4344, 0.74], ["O", 0.3278, 0.659, 0.9636], ["Sc", 0.0116, 0.0693, 0.7836], ["O", 0.1641, 0.3349, 0.6344], ["O", 0.3834, 0.1663, 0.7425], ["Sc", 0.7487, 0.8219, 0.8252], ["Mg", 0.8028, 0.2431, 0.758], ["O", 0.347, 0.1799, 0.9647], ["Sc", 0.571, 0.3062, 0.722], ["Mg", 0.5097, 0.3342, 0.9411], ["Sc", 0.9215, 0.524, 0.7253], ["O", 0.6577, 0.8234, 0.9061], ["O", 0.4942, 0.5006, 0.6344], ["Mg", 0.6602, 0.977, 0.9412], ["O", 0.4664, 0.8054, 0.6968], ["O", 0.6728, 0.3295, 0.9629], ["Mg", 0.4089, 0.4315, 0.8865], ["O", 0.6357, 0.6554, 0.6869], ["O", 0.2429, 0.5203, 0.8238], ["Sc", 0.9526, 0.1227, 0.6628], ["O", 0.1741, 0.8534, 0.9623], ["O", 0.2916, 0.2723, 0.861], ["O", 0.4215, 0.1508, 0.9103], ["O", 0.0046, 0.85, 0.6886], ["Sc", 0.3199, 0.3292, 0.6617], ["O", 0.0069, 0.4888, 0.9625], ["O", 0.4943, 0.0015, 0.6343], ["Sc", 0.0255, 0.1645, 0.939], ["Mg", 0.2697, 0.1035, 0.8194], ["Sc", 0.6674, 0.6687, 0.9372], ["Mg", 0.8167, 0.3191, 0.6625], ["Sc", 0.6574, 0.9189, 0.7716], ["O", 0.66, 0.3306, 0.6353], ["Sc", 0.6591, 0.5075, 0.661], ["O", 0.7925, 0.3885, 0.899], ["O", 0.4287, 0.8102, 0.7756], ["O", 0.8258, 0.6535, 0.6344], ["Sc", 0.5017, 0.7119, 0.6606], ["Sc", 0.8351, 0.3237, 0.9388], ["O", 0.9835, 0.3812, 0.7392], ["Mg", 0.0591, 0.7864, 0.7727], ["O", 0.8867, 0.6892, 0.7453], ["O", 0.4174, 0.0631, 0.8022], ["O", 0.2112, 0.2318, 0.799], ["O", 0.5073, 0.9957, 0.9632], ["Mg", 0.4637, 0.7391, 0.8886], ["O", 0.643, 0.1853, 0.6903], ["O", 0.1558, 0.1654, 0.685], ["O", 0.6437, 0.144, 0.8536], ["Mg", 0.3547, 0.0215, 0.9461], ["O", 0.8273, 0.6735, 0.9651], ["O", 0.87, 0.7449, 0.9121], ["Sc", 0.9937, 0.6823, 0.6626]]}, "definitions": "The barrier for holes is the channel's valence edge less the insulator's, and that for electrons is the insulator's conduction edge less the channel's. By our own rule, the glass's valence edge passes over one filled level for every 20 anions, which in oxides usually puts it 0.2 to 0.7 eV under the highest, and with nitrogen can put it further. Its conduction edge passes over up to as many empty levels that are spread over fewer than ten atoms.", "run_times": ["r²SCAN and HSE06 on the channel's crystal (8 atoms): 8 s on 16 vCPUs (Intel Xeon).", "melt, quench and vibrations of the glass with PET-MAD, 6 runs (115 atoms): 2,374 to 2,617 s each on 4 vCPUs (AMD EPYC).", "r²SCAN relaxation of the glass in the DFT code, 6 runs (115 atoms): 91 to 563 s each on 16 vCPUs (AMD EPYC, Intel Xeon).", "levels of the glass in the DFT code, once with HSE06 and twice with dielectric-dependent PBE0, 6 runs (115 atoms): 310 to 725 s each on 16 vCPUs (AMD EPYC, Intel Xeon).", "melt and quench of the insulator on the channel with PET-MAD, 10 runs (288 atoms): 724 to 2,003 s each on 16 vCPUs (AMD EPYC, Intel Xeon).", "r²SCAN relaxation of the stack in the DFT code, 10 runs (384 atoms): 183 to 628 s each on 16 vCPUs (AMD EPYC, Intel Xeon)."]}